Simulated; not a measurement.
{"formula": "MgZnTe2", "space_group": "Pmn2_1", "property": "relaxed structure and formation energy", "method": {"name": "r²SCAN+rVV10", "program": "dft", "known_error": "On compounds with a large volume per atom in our tests, it missed measured formation enthalpies by 0.06 eV per atom and volumes by 1.7% on average. Its competing phases and elements may have used any of our builds. Put on one zero, their energies agreed within 0.13 meV per atom in nine of ten, but about one magnetic run in fifty ended in another state."}, "notes": ["A learned potential took the relaxation's first steps, and DFT finished it. No distortion of lower symmetry was looked for, except any that an order of spins or orbitals brings, so the crystal may be unstable against one.", "The values with spin–orbit coupling rest on a further run, with no atom moved. All the others leave it out.", "The hull is built from a list of measured and predicted phases of these elements, in the same method. Most of those were relaxed by a learned potential and then loosely by DFT, which in a few left the potential's cell as it was.", "A label such as Te1 counts that element's sites, in the structure's order.", "The formation energy is relative to hcp Mg, hcp Zn and trigonal Te.", "The gap in r²SCAN+rVV10 is typically 20 to 30% too narrow, by our tests.", "With spin–orbit coupling a gap in r²SCAN+rVV10 is usually too narrow, so it needn't be nearer the real one than the gap without."], "structure": {"cell": {"a": 4.408, "b": 8.892, "c": 6.26}, "sites": [["Mg", "2a", 0, 0.1315, 0], ["Zn", "2a", 0, 0.6169, 0.0024], ["Te", "2a", 0, 0.3843, 0.2641], ["Te", "2a", 0, 0.8656, 0.2341]], "relaxed_in": "r²SCAN+rVV10", "before_relaxation": {"source": "a calculated one from the Alexandria database", "space_group": "Pmn2_1", "cell": {"a": 4.468, "b": 9.005, "c": 6.35}, "sites": [["Mg", "2a", 0, 0.1311, 0], ["Zn", "2a", 0, 0.618, 0.0028], ["Te", "2a", 0, 0.3837, 0.2633], ["Te", "2a", 0, 0.8666, 0.2356]]}}, "values": {"formation_energy_eV_per_atom": -0.766, "energy_above_hull_meV_per_atom": 15, "cohesive_energy_eV_per_atom": 2.89, "band_gap_eV": 2.32, "gap_is_direct": true, "least_direct_gap_eV": 2.32, "density_g_per_cm3": 4.67, "volume_Å3_per_atom": 30.67, "magnetic_order": "none", "formation_energy_with_spin_orbit_eV_per_atom": -0.757, "band_gap_with_spin_orbit_eV": 2.07, "least_direct_gap_with_spin_orbit_eV": 2.07, "dimensions_of_bonding": 3, "is_polar": true, "nearest_neighbours_Å": {"Zn–Te": 2.64, "Mg–Te": 2.76}, "neighbours": {"Mg": "4 Te (2 at 2.76, 1 at 2.78 and 1 at 2.79 Å) [MgTe₄ tetrahedron, angles 106 to 112°]", "Zn": "4 Te (2 at 2.64 and 2 at 2.66 Å) [ZnTe₄ tetrahedron]", "Te1": "3 Zn (1 at 2.64 and 2 at 2.66 Å) and 1 Mg at 2.79 Å", "Te2": "1 Zn at 2.64 Å and 3 Mg (2 at 2.76 and 1 at 2.78 Å)"}, "lowest_mixture_of_other_formulas": [{"formula": "MgTe", "space_group": "P6_3mc", "share_of_atoms": 0.5, "formation_energy_eV_per_atom": -1.029, "structure_is_from": "the Materials Project"}, {"formula": "ZnTe", "space_group": "F-43m", "share_of_atoms": 0.5, "formation_energy_eV_per_atom": -0.534, "structure_is_from": "the Materials Project"}], "energy_above_that_mixture_meV_per_atom": 15}, "notes_on_the_results": {"notes": ["Through its 4 Te, Mg shares corners with 6 Mg (Mg–Te–Mg 106 to 108°) and 6 Zn. Through its 4 Te, Zn shares corners with 6 Mg and 6 Zn (Zn–Te–Zn 111 to 112°).", "Another structure of this formula, one from Alexandria in space group I-42d, is level with the crystal, and has nearly the same volume.", "No moments survive from a start with parallel spins.", "The band gap is direct, at Γ."]}, "run_times": {"relaxation_and_ground_state": ["The learned potential PET-MAD, first guess at the structure, which DFT may not use (8 atoms): 10 s on 4 vCPUs (AMD EPYC).", "r²SCAN+rVV10 single point, 3 runs (8 atoms): from 10 s (36 k-points) to 22 s (144 k-points) on 4 vCPUs (AMD EPYC), summing to 49 s.", "r²SCAN+rVV10 relaxation (8 atoms, 36 k-points, 4 steps): 12 s on 4 vCPUs (AMD EPYC).", "r²SCAN+rVV10 single point with band energies (8 atoms, 36 k-points, bands at 78 k-points): 13 s on 16 vCPUs (AMD EPYC).", "r²SCAN+rVV10 single point with band energies (8 atoms, 36 k-points, bands at 4 k-points): 10 s on 4 vCPUs (AMD EPYC).", "r²SCAN+rVV10+SOC single point with band energies, 2 runs (8 atoms, 36 k-points): 13 s (with a search for the band edges over many further k-points) and 14 s (bands at 12 k-points) on 16 vCPUs (AMD EPYC).", "Together these used 16 vCPU-minutes."]}}